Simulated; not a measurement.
{"formula": "PbAl12O19", "space_group": "P6_3/mmc", "property": "Bader charges", "method": {"name": "r²SCAN, with Bader's analysis of the density", "program": "our DFT code", "known_error": "In our tests on over 100 crystals, our DFT code's and VASP's mean charges of an element differed by 0.01 e in the median, and by about 0.3 e at most, in perchlorates, where our DFT code's match a calculation with all the electrons."}, "notes": ["Sites are numbered by element in the order of the structure's list, and are given only where an element's atoms differ by 0.05 e or more.", "A Bader charge is not an oxidation state: in a salt it's usually smaller, and in an alloy it also counts how the atoms share the space.", "Our own script averages the atoms' charges, and gives any maximum of the density on a bond between two like atoms of a non-metal or metalloid to those atoms.", "The values leave out spin–orbit coupling.", "The remaining notes are on the crystal's structure and ground state.", "The gap in r²SCAN is typically 20 to 30% too narrow, by our tests.", "With spin–orbit coupling a gap in r²SCAN is usually too narrow, so it needn't be nearer the real one than the gap without."], "caution": "The crystal's structure or ground state is in some doubt; see the notes after the results.", "values": {"mean_charges_e": {"Pb": 1.44, "Al": 2.58, "O": -1.71}, "charges_of_unlike_sites_e": {"O1": -1.72, "O2": -1.73, "O3": -1.66, "O4": -1.73, "O5": -1.69}, "mean_basin_volumes_Å3": {"Pb": 18.4, "Al": 3.3, "O": 12.5}}, "structure": {"cell": {"a": 5.579, "c": 21.957}, "sites": [["Pb", "2c", "1/3", "2/3", 0.25], ["Al", "2a", 0, 0, 0], ["Al", "2b", 0, 0, 0.25], ["Al", "4f", "1/3", "2/3", 0.5285], ["Al", "4f", "1/3", "2/3", 0.6904], ["Al", "12k", 0.168, 0.336, 0.1085], ["O", "4e", 0, 0, 0.1494], ["O", "4f", "1/3", "2/3", 0.0541], ["O", "6h", 0.8179, 0.6358, 0.25], ["O", "12k", 0.1547, 0.3094, 0.5519], ["O", "12k", 0.4986, 0.9972, 0.1474]], "relaxed_in": "r²SCAN", "starting_structure": "a calculated one from the Materials Cloud three-dimensional crystals database, as copied in the data set Massive Atomic Diversity"}, "ground_state": {"method": "r²SCAN", "program": "our DFT code", "energy_above_hull_meV_per_atom": 6, "magnetic_order": "none"}, "notes_on_the_results": {"notes": ["The remaining notes are on the crystal's structure and ground state.", "The ground state's band edges weren't searched for again with spin–orbit coupling, so its gap with that may be too wide."]}, "run_times": {"this_property": ["Our DFT code, r²SCAN single point with Bader charges (64 atoms, 98 k-points): 25 s on 16 vCPUs (AMD EPYC)."]}}